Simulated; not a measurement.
{"material": "amorphous SiO₂/largely crystalline HfO₂ with an oxide layer of B, at 10.9×10¹⁴ cations/cm²", "family": "thinner and thicker dipole layers between amorphous silica and largely crystalline hafnia", "design": {"dopant": "B", "codopant": null, "share": 50, "cations": 12}, "added_cations_1e14_per_cm2": {"B": 10.88}, "method": "Learned potentials made this structure. NEP89 quenched the two films, and PET-MAD relaxed them, and then, with every mass set to 25 u, melted the middle of the stack at 5000 K, held it at 3200 K for 4.5 ps, cooled it to 1400 K in 9 ps and then to 100 K, and relaxed it. r²SCAN at 500 eV (PAW, Γ point, dipole correction) then relaxed it for up to 12 steps, towards 0.12 eV/Å. Atoms tagged 0 stayed where the potentials put them, and those tagged 2 moved as one body. The undoped stacks' and crystalline oxides' values were calculated beforehand in the DFT code, with the same PAW files. A threshold shift is the vacuum step of a blank, which is the same stack with a layer of HfO₂, less this stack's. The blank's layer has as many cations as this one. What HSE06 adds to the blank is taken from a blank with eight. No cell was tested for whether bonds still join the silica to the hafnia.", "check_against_measurements": "At this dose the method failed its check. With La, Al and Y, mean shifts from the blank were 0.37 V off, where predicting no shift gives 0.29, though the three came out in the measured order. From the stack with no layer, which wasn't the check's zero, they were 0.20 V off. The measured values were interpolated or scaled from other doses, and the other elements and quantities are unchecked at this one. No measured shift was compared for B.", "limits": "There is no silicon channel, gate metal or fixed charge, and the layer was put at the interface by hand. The potentials have no explicit long-range electrostatics. PET-MAD's energies favour large dipoles more than r²SCAN's do, so it probably exaggerates differences between layers. The slab's free faces can set its gap. The melt's height is fixed by an assumed volume for each oxide, which the added thickness mostly repeats.", "note": "This is one small glass. Its step scatters from glass to glass by 0.6 to 1.2 V, depending on the layer, so only the mean of many is a prediction. A state's shares are as the DFT code divides it among the atoms, and another division would give other shares.", "zero_of_the_shifts": "The blank only adds HfO₂ to HfO₂, which should shift nothing, yet its vacuum step lies 0.41 ± 0.05 V from that of the stack with no layer, for an unknown cause. So the zero of these shifts is unsure by about that much, and those from the blank were mostly more negative than the measured ones. This layer's mean shift is negative from the blank and positive from the stack with no layer, so the calculation doesn't show which way it moves a threshold.", "threshold_shift_of_all_cells_V": {"mean": -0.184, "standard_error": 0.105, "cells": 127, "mean_from_the_stack_with_no_layer": 0.22}, "r2SCAN": {"vacuum_step_hafnia_less_silica_eV": -2.111, "slab_gap_eV": 3.889, "highest_filled_state_shares": {"Si": 0.01, "O": 0.95, "Hf": 0.01, "B": 0.03}, "lowest_empty_state_shares": {"Si": 0.0, "O": 0.39, "Hf": 0.61, "B": 0.0}, "threshold_shift_V": 0.608, "largest_force_left_eV_per_angstrom": 0.4, "dopants": {"B": {"effective_coordination_number": 2.95, "oxygen_bond_angstrom": 1.368, "share_of_its_oxygens_on_Si": 0.31, "share_of_its_oxygens_on_Hf": 0.59}}, "Si_O_Si_bridges": 43, "oxygens_on_one_Si": 10, "O_O_bonds": 0}, "structure_from_the_learned_potentials": {"cell_angstrom": [10.5, 10.5, 30.0], "elements": "Si O O Si O O Si O O O O O O O O O O O Si Si O Si O O O O Si Si O O Si O O Si Si O Si O Si Si O O O O Si Si O O O O O O O Si Si O O O Si Si Si O O Si O O O Si O O O Si O O O O Hf O O O O Hf O O O O Hf O O O O O O Hf O Hf O O Hf O O O O Hf Hf Hf Hf Hf O Hf Hf Hf Hf O Hf Hf Hf O Hf O O O O Hf O Hf O O O O O O O O O O Hf O O Hf O Hf O O O O O B O O B O B O O B B B O O O O B O B O B O B B B O O O", "tags": "001001101000110110010000100110111011001001111000011011011100100101110101111211211112112222121222212212221121211121221122111221112212122211222112111111111111111111111111111111", "positions_angstrom": [[9.808, 4.388, 6.276], [6.827, 3.411, 8.069], [9.371, 6.501, 12.244], [0.954, 9.727, 6.723], [6.502, 7.398, 5.727], [4.883, 6.781, 10.151], [2.992, 4.493, 9.411], [2.878, 5.903, 8.632], [8.602, 7.534, 10.049], [0.759, 0.532, 5.737], [5.803, 4.938, 6.279], [9.678, 7.114, 7.731], [5.209, 5.652, 12.444], [4.458, 10.445, 11.612], [9.866, 4.404, 7.89], [2.944, 8.307, 9.432], [7.986, 1.925, 11.997], [4.779, 7.23, 7.564], [6.358, 0.833, 6.711], [7.518, 0.984, 10.745], [8.28, 4.0, 5.881], [10.03, 7.358, 6.168], [0.396, 3.266, 5.783], [7.738, 0.859, 7.61], [6.11, 4.274, 10.667], [0.888, 8.255, 6.042], [6.811, 3.658, 6.473], [9.902, 6.895, 10.797], [2.009, 9.872, 11.242], [4.859, 0.7, 7.427], [0.092, 4.202, 9.331], [3.018, 7.356, 11.895], [5.557, 9.093, 13.648], [3.263, 0.778, 7.861], [5.848, 3.285, 9.388], [3.226, 4.875, 10.972], [3.914, 7.117, 8.907], [10.159, 9.804, 7.745], [5.728, 10.283, 12.578], [6.037, 6.415, 6.922], [4.265, 3.652, 8.888], [0.175, 2.16, 13.008], [6.296, 1.796, 9.962], [1.624, 3.726, 9.11], [4.072, 6.192, 11.445], [0.844, 1.93, 6.588], [7.196, 6.24, 8.081], [6.655, 10.052, 5.73], [10.175, 5.834, 5.601], [2.568, 1.667, 12.142], [10.494, 5.66, 9.982], [2.39, 1.992, 7.151], [0.612, 7.92, 10.866], [3.082, 0.553, 11.072], [7.415, 8.677, 6.124], [1.369, 0.004, 13.978], [10.121, 3.243, 10.574], [3.198, 0.97, 9.496], [9.21, 0.554, 8.257], [8.287, 7.394, 8.499], [1.601, 1.522, 13.467], [6.299, 2.237, 5.866], [8.869, 8.301, 5.48], [2.156, 8.327, 10.873], [10.222, 1.77, 7.788], [8.954, 4.201, 12.729], [6.938, 10.145, 11.479], [7.059, 2.325, 13.281], [7.6, 8.695, 7.767], [8.811, 0.578, 9.832], [2.43, 9.941, 7.391], [10.317, 3.502, 12.181], [6.253, 5.995, 16.762], [6.518, 3.337, 16.483], [6.275, 5.422, 20.937], [6.245, 9.088, 24.509], [2.898, 4.38, 18.332], [3.66, 8.055, 19.588], [2.747, 9.09, 24.511], [9.417, 3.02, 20.211], [0.304, 7.553, 18.282], [6.623, 9.514, 19.018], [6.337, 0.267, 20.829], [4.492, 6.685, 22.506], [3.347, 2.84, 19.462], [4.644, 5.28, 18.798], [4.49, 2.687, 24.083], [9.743, 6.649, 24.468], [0.994, 9.41, 22.697], [2.744, 3.836, 24.52], [8.007, 0.648, 18.837], [6.241, 1.394, 24.453], [7.97, 5.371, 18.791], [2.744, 0.025, 22.977], [0.986, 1.439, 22.498], [6.246, 0.025, 22.981], [4.49, 1.434, 22.497], [8.6, 8.661, 18.076], [9.745, 0.029, 22.983], [9.745, 9.092, 24.515], [9.795, 5.495, 20.931], [4.495, 9.408, 22.692], [7.994, 1.438, 22.501], [4.495, 7.941, 24.087], [0.482, 1.941, 20.532], [7.889, 1.839, 20.466], [0.991, 2.687, 24.088], [8.549, 9.163, 15.946], [6.238, 3.836, 24.51], [0.841, 6.421, 20.159], [7.966, 6.466, 20.418], [3.631, 8.611, 17.628], [7.996, 7.941, 24.088], [9.539, 7.889, 20.128], [6.242, 5.276, 22.986], [2.742, 5.276, 22.993], [4.585, 6.605, 20.405], [2.946, 3.7, 16.508], [0.994, 7.943, 24.092], [9.742, 1.397, 24.458], [2.726, 5.701, 20.814], [2.653, 0.428, 20.444], [7.854, 2.418, 14.685], [9.744, 5.279, 22.994], [7.997, 6.687, 22.505], [0.961, 6.977, 16.283], [9.695, 0.517, 20.918], [6.441, 8.054, 15.571], [7.994, 4.161, 22.7], [7.998, 9.41, 22.695], [4.922, 0.037, 18.689], [2.744, 6.648, 24.464], [6.513, 7.921, 20.242], [2.74, 1.394, 24.448], [0.993, 4.163, 22.706], [6.247, 6.646, 24.458], [6.409, 4.484, 18.106], [2.731, 6.853, 17.186], [4.489, 4.158, 22.695], [7.992, 2.69, 24.087], [9.741, 3.838, 24.52], [4.584, 1.408, 20.104], [10.112, 10.262, 15.618], [0.99, 6.69, 22.51], [8.425, 5.87, 14.271], [6.231, 2.732, 19.64], [8.399, 2.074, 16.966], [1.521, 4.962, 13.834], [2.282, 9.902, 18.194], [2.74, 4.457, 14.243], [5.36, 8.796, 14.976], [6.231, 3.674, 13.002], [7.895, 0.947, 17.497], [1.05, 1.228, 18.849], [9.341, 7.212, 16.003], [8.907, 5.52, 13.058], [6.132, 7.296, 16.721], [2.016, 0.302, 19.138], [5.696, 8.077, 17.79], [2.258, 2.224, 14.782], [4.296, 9.072, 15.728], [1.329, 8.668, 15.455], [7.558, 2.649, 15.986], [7.214, 10.476, 16.806], [8.781, 7.107, 14.703], [1.102, 5.018, 18.801], [9.639, 8.105, 18.772], [8.579, 8.317, 14.136], [2.687, 3.457, 15.191], [5.863, 4.508, 12.017], [0.78, 9.848, 15.015], [0.866, 5.778, 14.703], [5.974, 1.128, 13.452], [0.988, 4.569, 12.621]]}, "structure_after_r2SCAN": {"cell_angstrom": [10.5, 10.5, 30.0], "elements": "Si O O Si O O Si O O O O O O O O O O O Si Si O Si O O O O Si Si O O Si O O Si Si O Si O Si Si O O O O Si Si O O O O O O O Si Si O O O Si Si Si O O Si O O O Si O O O Si O O O O Hf O O O O Hf O O O O Hf O O O O O O Hf O Hf O O Hf O O O O Hf Hf Hf Hf Hf O Hf Hf Hf Hf O Hf Hf Hf O Hf O O O O Hf O Hf O O O O O O O O O O Hf O O Hf O Hf O O O O O B O O B O B O O B B B O O O O B O B O B O B B B O O O", "tags": "001001101000110110010000100110111011001001111000011011011100100101110101111211211112112222121222212212221121211121221122111221112212122211222112111111111111111111111111111111", "positions_angstrom": [[9.808, 4.388, 6.276], [6.827, 3.411, 8.069], [9.246, 6.312, 12.141], [0.954, 9.727, 6.723], [6.502, 7.398, 5.727], [4.884, 6.803, 10.156], [2.992, 4.498, 9.418], [2.878, 5.903, 8.632], [8.63, 7.553, 10.041], [0.759, 0.532, 5.737], [5.803, 4.938, 6.279], [9.678, 7.114, 7.731], [5.24, 5.629, 12.43], [4.449, 10.321, 11.37], [9.866, 4.404, 7.89], [2.887, 8.263, 9.459], [7.94, 1.865, 11.948], [4.779, 7.23, 7.564], [6.358, 0.833, 6.711], [7.518, 0.985, 10.645], [8.28, 4.0, 5.881], [10.03, 7.358, 6.168], [0.396, 3.266, 5.783], [7.738, 0.859, 7.61], [6.133, 4.305, 10.617], [0.888, 8.255, 6.042], [6.811, 3.658, 6.473], [9.893, 6.862, 10.806], [1.956, 9.864, 11.231], [4.859, 0.7, 7.427], [0.092, 4.235, 9.332], [3.047, 7.369, 11.935], [5.619, 8.819, 13.203], [3.263, 0.778, 7.861], [5.842, 3.296, 9.367], [3.244, 4.894, 10.976], [3.914, 7.117, 8.907], [10.159, 9.804, 7.745], [5.739, 10.122, 12.277], [6.037, 6.415, 6.922], [4.265, 3.652, 8.888], [0.24, 2.096, 12.936], [6.274, 1.8, 9.925], [1.618, 3.72, 9.158], [4.093, 6.21, 11.461], [0.844, 1.93, 6.588], [7.196, 6.24, 8.081], [6.655, 10.052, 5.73], [10.175, 5.834, 5.601], [2.672, 1.607, 12.158], [10.569, 5.722, 9.918], [2.39, 1.992, 7.151], [0.597, 7.865, 11.072], [3.056, 0.513, 11.02], [7.415, 8.677, 6.124], [1.517, 0.023, 14.077], [10.042, 3.324, 10.581], [3.138, 0.999, 9.475], [9.21, 0.554, 8.257], [8.287, 7.394, 8.499], [1.676, 1.522, 13.463], [6.299, 2.237, 5.866], [8.869, 8.301, 5.48], [2.132, 8.301, 10.92], [10.222, 1.77, 7.788], [8.936, 4.08, 12.871], [6.959, 10.073, 11.215], [6.904, 2.196, 13.156], [7.6, 8.695, 7.767], [8.869, 0.627, 9.824], [2.43, 9.941, 7.391], [10.285, 3.465, 12.193], [6.064, 6.459, 16.558], [6.495, 3.813, 16.141], [6.213, 5.955, 20.457], [6.164, 9.592, 24.019], [2.736, 4.906, 18.077], [3.105, 8.224, 18.994], [2.665, 9.594, 24.021], [9.508, 3.451, 19.675], [0.226, 8.193, 18.026], [6.37, 10.085, 18.604], [6.224, 0.771, 20.4], [4.41, 7.189, 22.016], [2.9, 3.344, 19.394], [4.551, 5.609, 18.518], [4.408, 3.191, 23.593], [9.662, 7.153, 23.978], [0.912, 9.914, 22.208], [2.662, 4.34, 24.03], [7.975, 0.961, 18.514], [6.16, 1.898, 23.964], [7.923, 5.835, 18.396], [2.662, 0.529, 22.487], [0.904, 1.943, 22.008], [6.164, 0.529, 22.491], [4.408, 1.938, 22.007], [8.381, 8.916, 17.83], [9.663, 0.533, 22.494], [9.664, 9.596, 24.025], [9.706, 6.053, 20.44], [4.413, 9.912, 22.202], [7.912, 1.942, 22.011], [4.414, 8.445, 23.597], [0.596, 2.362, 19.982], [7.962, 2.316, 20.004], [0.91, 3.191, 23.598], [8.462, 9.312, 15.694], [6.157, 4.34, 24.02], [0.78, 7.033, 19.778], [7.856, 7.054, 19.928], [3.217, 8.702, 16.912], [7.915, 8.445, 23.598], [9.478, 8.514, 19.9], [6.16, 5.78, 22.497], [2.661, 5.78, 22.503], [4.471, 7.15, 19.891], [2.944, 3.834, 16.454], [0.913, 8.447, 23.603], [9.66, 1.9, 23.968], [2.569, 6.062, 20.325], [2.601, 0.797, 19.944], [7.659, 2.385, 14.556], [9.662, 5.783, 22.504], [7.915, 7.191, 22.016], [0.691, 6.853, 16.324], [9.671, 1.031, 20.468], [6.424, 8.451, 15.391], [7.913, 4.665, 22.21], [7.916, 9.914, 22.205], [4.904, 0.832, 18.26], [2.662, 7.152, 23.974], [6.24, 8.44, 19.822], [2.658, 1.898, 23.958], [0.911, 4.666, 22.216], [6.165, 7.149, 23.968], [6.356, 4.898, 17.804], [2.673, 6.755, 16.778], [4.408, 4.662, 22.205], [7.91, 3.194, 23.598], [9.66, 4.342, 24.03], [4.483, 2.027, 19.735], [10.168, 10.213, 15.548], [0.908, 7.194, 22.02], [8.285, 5.892, 14.215], [6.185, 3.238, 19.266], [8.306, 2.501, 16.785], [1.411, 5.006, 13.807], [2.482, 10.392, 17.598], [2.676, 4.624, 14.215], [5.321, 8.764, 14.528], [5.99, 3.479, 12.861], [7.909, 1.281, 17.18], [0.927, 1.422, 18.337], [9.189, 7.321, 15.881], [8.816, 5.422, 13.056], [5.927, 7.75, 16.517], [2.025, 0.64, 18.603], [5.305, 8.556, 17.467], [2.296, 2.349, 14.715], [4.129, 8.916, 15.096], [1.424, 8.64, 15.564], [7.451, 2.965, 15.757], [7.254, 10.819, 16.461], [8.676, 7.149, 14.567], [0.846, 5.7, 18.173], [9.53, 8.655, 18.536], [8.57, 8.336, 13.933], [2.684, 3.593, 15.133], [5.801, 4.458, 11.954], [0.879, 9.826, 15.058], [0.657, 5.74, 14.687], [5.948, 0.884, 13.288], [0.934, 4.566, 12.592]]}, "run_times": ["melt and quench of 2 cells with the learned potential PET-MAD, 64 runs (174 atoms): 2,327 to 4,877 s each on 4 vCPUs (AMD EPYC, Intel Xeon).", "r²SCAN relaxation, 128 runs (174 atoms): 106 to 581 s each on 16 vCPUs (AMD EPYC, Intel Xeon).", "HSE06 single point, 4 runs (174 atoms): 406 to 969 s each on 16 vCPUs (AMD EPYC, Intel Xeon)."]}